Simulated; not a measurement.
{"formula": "Sc2FeCoGa4", "space_group": "Pm", "property": "orbital make-up of the electronic states", "method": {"name": "r²SCAN, with Löwdin's projections of the states", "program": "our DFT code", "known_error": "In our tests on 61 crystals, our DFT code and VASP agreed within 0.05 eV on a centre and 1 point on a share nine times in ten, but another choice of orbitals often changes a share by 10 to 60% of itself, and typically moves a centre by 0.1 eV, or by 0.3 for an early metal's d and 0.7 for a metal's p."}, "notes": ["Our DFT code projects the states on free atoms' orbitals, made orthogonal by Löwdin's method, and our own script averages over energy, so counts and shares are approximate.", "A shell's centre is the mean energy of the middle 80% of its filled states, over all its element's atoms, and its marks are the means around their 10% and 90% points. Its count includes its share of the bonds, so a formally empty shell has one too.", "Energies are from the Fermi level, and states are counted down to −12 eV, or −17 for Sc 3d, Ga 4s and Ga 4p. A shell may have gaps between its marks, so its centre is a mean and needn't be a level. Weight in a distant band can pull a mark far out, and the centre too.", "Densities of states are of both spins, and are converged to about 5%, except beside narrow peaks and in dips. Those at the Fermi level are averaged over about 0.1 eV, so beside a steep edge they take in its tail.", "The rest of the states lies in shells that aren't named, such as most elements' outer s, or in no orbital, as between the atoms. Most metals' empty p shells aren't projected on, so their neighbours' counts and shares take in part of that weight.", "The d shell of Sc is wide enough to take in part of the neighbours' states, so its weight in the filled states and at the Fermi level can be too high.", "The remaining notes are on the crystal's structure and ground state.", "r²SCAN puts the magnetic metals Cr, Fe and Co too low in energy beside many of their compounds, so one that has been made can seem unstable, most of all where that element is among its competing phases.", "r²SCAN can give a metal moments that are too large, or that the real one lacks, and can choose the wrong order."], "caution": "The crystal's structure or ground state is in some doubt; see the notes after the results.", "structure": {"cell": {"a": 4.129, "b": 6.259, "c": 5.208, "beta": 110.87}, "sites": [["Sc", "1a", 0, 0, 0], ["Sc", "1b", 0.144, 0.5, 0.3103], ["Fe", "1a", 0.2526, 0, 0.5739], ["Co", "1b", 0.9038, 0.5, 0.7519], ["Ga", "2c", 0.4613, 0.3025, 0.8954], ["Ga", "2c", 0.6923, 0.2023, 0.4286]], "relaxed_in": "r²SCAN", "starting_structure": "a calculated one from the Open Quantum Materials Database"}, "values": {"filled_shells": {"Sc 3d": {"electrons_per_atom": 1.9, "centre_eV": -1.86, "lower_mark_eV": -5.9, "upper_mark_eV": -0.3}, "Fe 3d": {"electrons_per_atom": 6.7, "centre_eV": -2.42, "lower_mark_eV": -3.9, "upper_mark_eV": -0.6}, "Co 3d": {"electrons_per_atom": 7.9, "centre_eV": -1.8, "lower_mark_eV": -3.2, "upper_mark_eV": -0.6}, "Ga 4s": {"electrons_per_atom": 1.1, "centre_eV": -6.79, "lower_mark_eV": -9.5, "upper_mark_eV": -2.5}, "Ga 4p": {"electrons_per_atom": 2.5, "centre_eV": -3.11, "lower_mark_eV": -7.4, "upper_mark_eV": -0.7}}, "states_at_the_fermi_level_per_eV_per_atom": 0.43, "mean_states_per_eV_per_atom_in_ranges_from_the_fermi_level": {"−1.5 to 0 eV": 0.83, "−0.3 to 0 eV": 0.55, "0 to 0.3 eV": 0.4, "0 to 1.5 eV": 0.53}, "shares_at_the_fermi_level_percent": {"Sc 3d": 31, "Fe 3d": 22, "Ga 4p": 20, "Co 3d": 19, "Ga 4s": 2, "the rest": 6}, "states_at_the_fermi_level_per_eV_per_atom_of_its_element": {"Sc 3d": 0.52, "Fe 3d": 0.76, "Co 3d": 0.63, "Ga 4s": 0.021, "Ga 4p": 0.17}}, "ground_state": {"method": "r²SCAN", "program": "our DFT code", "energy_above_hull_meV_per_atom": 90, "magnetic_order": "antiferromagnetic"}, "notes_on_the_results": {"notes": ["Within 1.5 eV of the Fermi level the density of states, per eV and atom and averaged over about 0.1 eV, is highest (1.04) at −0.75 eV. Within 1.5 eV of the Fermi level it is lowest (0.40) at +0.25 eV.", "The remaining notes are on the crystal's structure and ground state.", "The crystal's relaxation began in space group Amm2 with 8 atoms in the primitive cell, and didn't keep that symmetry.", "Against the structure on which the magnetic orders were first compared, the lowest one's relaxation strains the crystal by up to 3.8% and shifts atoms by up to 0.13 Å."]}, "run_times": {"this_property": ["Our DFT code, r²SCAN single point with density of states (16 atoms, 210 k-points, 1,287-point k-mesh for the density of states, spin-polarised): 3.5 min on 16 vCPUs (AMD EPYC)."]}}